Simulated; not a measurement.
{"formula": "K2(H6TeO6)(SeO4)", "space_group": "C2/c", "property": "electric field gradients and quadrupole couplings", "method": {"name": "r²SCAN", "program": "dft", "known_error": "In our tests on 74 crystals, 83 quadrupole couplings of various elements lay typically 10% from the measured ones, and within 25% four times in five, though small ones can be far off."}, "notes": ["The gradients are for atoms at rest. Vzz is the tensor's principal value of largest size. A coupling is the size of eQVzz/h, for the isotope's tabulated quadrupole moment Q (Stone, IAEA, INDC(NDS)-0833, 2021). A site's number counts its element's sites in the structure's order.", "Spin–orbit coupling is left out, which can move the gradients at and beside Te. In our tests it moved some heavy elements' by next to nothing, and Bi's in Bi₂Se₃ by over half.", "Our tests had no ²H. Where water or a CH₃, NH₃ or NH₄ group turns, a measured coupling is an average, and can be far smaller.", "The remaining notes are on the crystal's structure and ground state.", "The gap in r²SCAN is typically 20 to 30% too narrow, by our tests."], "caution": "Some of these results are doubtful; see the notes after them.", "values": {"sites": {"K": {"Vzz_1e21_V_per_m2": 0.95, "asymmetry": 0.37, "Vzz_axis": "along c", "isotope": "39K", "quadrupole_coupling_size_MHz": 1.38, "highest_NQR_line_MHz": 0.707}, "H1": {"Vzz_1e21_V_per_m2": 3.15, "asymmetry": 0.1, "isotope": "2H", "quadrupole_coupling_size_MHz": 0.218, "highest_NQR_line_MHz": 0.169}, "H2": {"Vzz_1e21_V_per_m2": 2.88, "asymmetry": 0.17, "isotope": "2H", "quadrupole_coupling_size_MHz": 0.199, "highest_NQR_line_MHz": 0.157}, "H3": {"Vzz_1e21_V_per_m2": 3.31, "asymmetry": 0.12, "isotope": "2H", "quadrupole_coupling_size_MHz": 0.229, "highest_NQR_line_MHz": 0.178}, "Te": {"Vzz_1e21_V_per_m2": -1.85, "asymmetry": 0.93}, "Se": {"Vzz_1e21_V_per_m2": -0.88, "asymmetry": 0.72}, "O1": {"Vzz_1e21_V_per_m2": 16.8, "asymmetry": 0.1, "isotope": "17O", "quadrupole_coupling_size_MHz": 10.4, "highest_NQR_line_MHz": 3.1}, "O2": {"Vzz_1e21_V_per_m2": -12.5, "asymmetry": 0.85, "isotope": "17O", "quadrupole_coupling_size_MHz": 7.76, "highest_NQR_line_MHz": 2.1}, "O3": {"Vzz_1e21_V_per_m2": 17.0, "asymmetry": 0.07, "isotope": "17O", "quadrupole_coupling_size_MHz": 10.5, "highest_NQR_line_MHz": 3.16}, "O4": {"Vzz_1e21_V_per_m2": -12.4, "asymmetry": 0.93, "isotope": "17O", "quadrupole_coupling_size_MHz": 7.69, "highest_NQR_line_MHz": 2.06}, "O5": {"Vzz_1e21_V_per_m2": -12.9, "asymmetry": 0.83, "isotope": "17O", "quadrupole_coupling_size_MHz": 7.96, "highest_NQR_line_MHz": 2.17}}}, "structure": {"cell": {"a": 11.575, "b": 6.424, "c": 13.753, "beta": 105.98}, "sites": [["K", "8f", 0.1513, 0.1958, 0.6394], ["H", "8f", 0.0951, 0.4824, 0.4326], ["H", "8f", 0.1059, 0.015, 0.8927], ["H", "8f", 0.1618, 0.3009, 0.14], ["Te", "4c", 0.25, 0.25, 0], ["Se", "4e", 0, 0.2878, 0.25], ["O", "8f", 0.0342, 0.4343, 0.1629], ["O", "8f", 0.0982, 0.1113, 0.9474], ["O", "8f", 0.1175, 0.1407, 0.3001], ["O", "8f", 0.1713, 0.4834, 0.4873], ["O", "8f", 0.2326, 0.2208, 0.1353]], "relaxed_in": "r²SCAN", "starting_structure": "a calculated one from the Materials Project"}, "ground_state": {"method": "r²SCAN", "program": "dft", "energy_above_hull_meV_per_atom": 0, "magnetic_order": "none"}, "notes_on_the_results": {"notes": ["Where the asymmetry is near 1, Vzz's sign and axis say little.", "The remaining notes are on the crystal's structure and ground state.", "The crystal's relaxation began in space group Cc with 40 atoms in the primitive cell, and ended within 0.03 Å of the higher symmetry of space group C2/c."]}, "run_times": {"this_property": ["r²SCAN single point with electric field gradients (40 atoms, 100 k-points): 27 s on 16 vCPUs (AMD EPYC)."]}}